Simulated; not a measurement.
{"formula": "Rb2PbO3", "space_group": "Pnma", "property": "doping limits", "method": {"name": "r²SCAN supercells of the charged native defects, at one k-point, corrected for their size, and set against HSE06's band edges", "program": "VASP 6.6.1, with our DFT code for the band edges and the permittivity, and pydefect 0.10.1 for the correction", "known_error": "Where two crystals' limits differed by 0.75 eV or more, the one with the lower value had reached the higher measured carrier density in 26 of 26 p-type pairs, mostly against three oxides, and 36 of 47 n-type ones, and in wide gaps the limits can be too hopeful by 0.7 eV or more."}, "notes": ["The limits are from vacancies of Rb, Pb and O; interstitial Rb, Pb and O; the antisites O on Rb, O on Pb, Rb on O, Pb on O, Pb on Rb and Rb on Pb. Net charges are in brackets, with any spin. With its electrons paired, each is taken at its usual charges, or, if it has none, at growing charges of both signs, up to one that is too great for it, and beyond 4 only as far as its ions' full charges lead. Unpaired electrons are tried where one of those states has a level for them. A listed state needn't be the defect's stable one anywhere in the gap, and at a high charge may include carriers that the host traps beside it. The supercell has 48 atoms, and its images lie 9.6 Å apart. There, at one mean-value k-point, away from Γ, VASP relaxed 77 defect structures with PBEsol, and then, with r²SCAN, each defect's best at each charge that it held. A relaxation stops, often at its first step in the second functional, once it is predicted to gain under 4 meV more in the first or 8 meV in the second, and that gain is counted. One that runs out of steps may have up to 50 meV left. The size correction (after Kumagai and Oba) uses a static permittivity of 7.5 to 12.8 by axis.", "A limit is the Fermi level at which the first of these native defects costs nothing, and says nothing of whether a dopant dissolves or is shallow.", "The remaining notes are on the crystal's structure and ground state.", "The gap in r²SCAN is typically 20 to 30% too narrow, by our tests."], "structure": {"cell": {"a": 6.061, "b": 10.911, "c": 7.392}, "sites": [["Rb", "8d", 0.2346, 0.087, 0.1076], ["Pb", "4c", 0.2657, 0.25, 0.6571], ["O", "4c", 0.3376, 0.25, 0.3885], ["O", "8d", 0.0068, 0.1201, 0.7289]], "relaxed_in": "r²SCAN", "starting_structure": "a measured one from the Crystallography Open Database"}, "values": {"host_band_gap_eV": 2.74, "p_type_limit_above_valence_band_eV": null, "n_type_limit_below_conduction_band_eV": null, "growth_for_these_limits": "the best for each doping"}, "ground_state": {"method": "r²SCAN", "program": "our DFT code", "energy_above_hull_meV_per_atom": 0, "magnetic_order": "none"}, "notes_on_the_results": {"notes": ["Aligned by the mean electrostatic potential, HSE06's valence-band top lies 0.64 eV below r²SCAN's, and its conduction-band bottom 0.24 eV above r²SCAN's, whose gap is 1.85 eV with the supercell's settings. These values leave out spin–orbit coupling, which hardly changes the ground state's gap. HSE06 can make a gap this wide too narrow, and both limits too hopeful. In our tests the limits were up to 0.7 eV too hopeful in main-group oxides and nitrides, and the gaps fell shortest in salts, while those of titanates and a tantalate were about right. The chemical potentials are bounded by the crystal's competing phases, calculated in our DFT code with r²SCAN at 0 K, and by O₂ at 1000 K and 1 bar, with free energies from CODATA and the NIST-JANAF tables. Any lower form of its own formula is ignored.", "p-type limit: not settled, since the whole cell rearranged around one form of Rb on O (3+) and one form of Pb on Rb (3+), which might pin first. The structures that did settle put it at 0.92 eV or more, counted from the valence-band top into the gap. With the Fermi level at that value, the O vacancy (2+) costs nothing. This is with chemical potentials, counted from the elements at 0 K, of −1.51 eV for Rb, −1.77 eV for Pb and −1.10 eV for O, in equilibrium with O₂ gas at 1000 K and 1 bar and solid Rb₄PbO₄ from the Materials Project.", "In that growth, with the Fermi level at the valence-band top, the formation energies, in the order in which the donors would pin it, are −1.85 eV for the O vacancy (2+), −2.27 eV for Pb on Rb (3+), −0.72 eV for Pb on Rb (+), −1.30 eV for Pb on Rb (2+, spin 1/2), −0.29 eV for the O vacancy (+, spin 1/2), −0.44 eV for Rb on O (3+), 0.03 eV for Pb on O (4+), 0.12 eV for Rb on O (2+, spin 1/2), 0.32 eV for Pb on O (3+, spin 1/2), 0.27 eV for Pb on O (2+), 2.03 eV for Pb on O (+, spin 1/2), 3.08 eV for O on Rb (+) and 4.39 eV for O on Pb (+, spin 1/2). Where a defect costs more at a greater charge, by these energies it never takes that charge with the Fermi level in the gap. For interstitial Rb (+), interstitial Pb (4+), interstitial Pb (2+), Rb on O (+), a lower form of Pb on O (2+), a lower form of Pb on O (4+) and Pb on O (6+) there is only a rough estimate from PBEsol, by which each would pin the Fermi level later. Around the O vacancy (2+), one O atom nearby moves 1.5 Å, to lie between two empty sites, and then has 2 Pb at 2.09 to 2.14 Å and 2 Rb at 2.91 to 2.94 Å.", "n-type limit: not settled, since the whole cell rearranged around O on Rb (3−), which might pin first. The structures that did settle put it at −0.71 eV or more, counted from the conduction-band bottom into the gap. Only with the Fermi level at that value would the Rb vacancy (−) cost nothing. This is with chemical potentials, counted from the elements at 0 K, of −1.49 eV for Rb, −1.67 eV for Pb and −1.15 eV for O, in equilibrium with solid Rb₄PbO₄ from the Materials Project and solid Rb₂Pb₂O₃ from the Materials Project.", "In that growth, with the Fermi level at the conduction-band bottom, the formation energies, in the order in which the acceptors would pin it, are 0.71 eV for the Rb vacancy (−), 2.02 eV for interstitial O (2−), 3.90 eV for Rb on Pb (3−), 2.70 eV for Rb on Pb (2−, spin 1/2), 5.77 eV for O on Pb (4−), 4.46 eV for O on Pb (3−, spin 1/2), 1.69 eV for interstitial O (−, spin 1/2), 1.97 eV for Rb on Pb (−), 4.34 eV for O on Pb (2−) and 2.41 eV for O on Rb (−). Where a defect costs more at a greater charge, by these energies it never takes that charge with the Fermi level in the gap. For the Pb vacancy (4−), O on Pb (−) and Pb on O (2−) there is only a rough estimate from PBEsol, by which each would pin the Fermi level later. Around the Rb vacancy (−), its 6 nearest O (at first 2.80 to 3.14 Å away) move about 0.15 Å outwards.", "O on Rb (3+), O on Rb (2+) and O on Pb (2+) are left out, since each doesn't hold that charge here, and takes electrons from the valence band or from distant atoms. O on Pb (6−), O on Pb (5−), Rb on O (−), Pb on O (4−) and Pb on O (3−) are left out, since each doesn't hold that charge here, and gives electrons to the conduction band or to distant atoms. Whether a defect holds a charge was tested only in PBEsol or r²SCAN, so a state that is left out might be held with the Fermi level between r²SCAN's band edge and HSE06's."]}, "run_times": {"this_property": ["Our DFT code, r²SCAN single point (24 atoms, 24 k-points): 15 s on 4 vCPUs (Intel Xeon).", "Our DFT code, HSE06 single point with band energies (24 atoms, 24 k-points, bands at 1 k-point): 97 s on 16 vCPUs (AMD EPYC).", "Our DFT code, r²SCAN single point with band energies (24 atoms, 54 k-points, bands at 4 k-points): 31 s on 4 vCPUs (Intel Xeon).", "Our DFT code, r²SCAN DFPT Γ-point phonons, permittivity and Born charges with their ground state (24 atoms, 36 k-points, further k-points of its own for the field's response): 3.9 min on 16 vCPUs (Intel Xeon).", "pydefect, finite-size charge corrections, 100 runs: 2 to 5 s each on 4 vCPUs, summing to 5.6 min.", "Our DFT code, r²SCAN DFPT permittivity and Born charges with their ground state (24 atoms, 36 k-points, further k-points of its own for the field's response): 4.3 min on 4 vCPUs (Intel Xeon Platinum 8259CL).", "Our DFT code, RPA@r²SCAN dielectric matrix at one q-point with its ground state (24 atoms, 2 k-points, 2,039 empty bands, 150 eV screening cutoff): 53 s on 16 vCPUs (AMD EPYC).", "Our DFT code, DD-RSH-CAM single point (24 atoms, 24 k-points): 90 s on 16 vCPUs (AMD EPYC).", "Our DFT code, DD-RSH-CAM's screened stand-in single point with band energies (24 atoms, 24 k-points, bands at 1 k-point): 3.5 min on 16 vCPUs (Intel Xeon).", "Its runs, timed or not, include those on the perfect crystal, and any on an element, but not those behind its hull of competing phases."]}}